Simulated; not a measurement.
{"formula": "BaBS3", "space_group": "P1", "property": "dielectric response", "method": {"name": "r²SCAN perturbation theory for the field, and r²SCAN+rVV10 finite displacements for the vibrations, at 0 K", "program": "dft", "known_error": "In our tests against measurements, in r²SCAN, electronic permittivities of main-group and closed-shell compounds were typically 4% too high (65 crystals), and static ones under 20 were 4% off (85, mostly measured at room temperature)."}, "notes": ["The indices and the reflectance, at normal incidence, hold well below the gap and above the vibrations, and the polarisability is by Clausius and Mossotti's relation. A single permittivity is a mean over directions, and the single index and the reflectance follow from the mean electronic permittivity. The principal indices are listed lowest first, and the birefringence is their spread.", "Tensors have x along a and y in the plane of a and b, and a Born tensor is that of the atom at its site's listed position, with a row for each direction of the field. An element's sites are numbered in the structure's order.", "The listed frequencies are harmonic, at Γ and transverse, with each degenerate set given once. Stability away from Γ wasn't calculated.", "The static permittivity is for a cell that keeps its shape, so it leaves out any part from a piezoelectric strain.", "The remaining notes are on the crystal's structure and ground state.", "The gap in r²SCAN+rVV10 is typically 20 to 30% too narrow, by our tests."], "structure": {"cell": {"a": 4.38, "b": 6.617, "c": 9.372, "alpha": 70.56, "beta": 78.41, "gamma": 89.7}, "sites": [["Ba", "1a", 0, 0, 0], ["Ba", "1a", 0.2081, 0.6814, 0.5655], ["B", "1a", 0.2783, 0.3272, 0.232], ["B", "1a", 0.5497, 0.592, 0.8777], ["S", "1a", 0.3848, 0.5874, 0.0752], ["S", "1a", 0.42, 0.0743, 0.2376], ["S", "1a", 0.5927, 0.3672, 0.8095], ["S", "1a", 0.638, 0.8687, 0.751], ["S", "1a", 0.8134, 0.6377, 0.3421], ["S", "1a", 0.9913, 0.3358, 0.3994]], "relaxed_in": "r²SCAN+rVV10", "starting_structure": "a calculated one from the Alexandria database"}, "values": {"static_permittivity": 8.79, "electronic_permittivity": 4.43, "ionic_permittivity": 4.36, "refractive_index": 2.11, "principal_refractive_indices": [1.915, 2.124, 2.264], "birefringence": 0.349, "reflectance_below_the_gap": 0.127, "electronic_polarisability_Å3_per_formula_unit": 16.0, "static_permittivity_tensor": [[7.95, 0.15, -0.55], [0.15, 10.2, 0.22], [-0.55, 0.22, 8.25]], "electronic_permittivity_tensor": [[3.9, -0.46, -0.26], [-0.46, 4.88, 0.1], [-0.26, 0.1, 4.53]], "born_charges_e": [{"site": "Ba1", "mean": 2.7, "tensor": [[2.8, -0.17, 0.08], [-0.11, 3.1, 0.08], [0.01, -0.14, 2.2]]}, {"site": "Ba2", "mean": 2.71, "tensor": [[2.81, -0.11, -0.13], [0.04, 2.0, 0.18], [0.11, 0.46, 3.34]]}, {"site": "B1", "mean": 1.5, "tensor": [[0.63, -0.53, -0.78], [-0.93, 2.32, 0.33], [-0.64, -0.56, 1.55]]}, {"site": "B2", "mean": 1.35, "tensor": [[-0.15, -0.05, -0.45], [0.05, 2.12, 0.17], [-0.47, 0.3, 2.09]]}, {"site": "S1", "mean": -1.22, "tensor": [[-0.49, 0.13, 0.27], [0.11, -1.32, 0.34], [0.33, 0.4, -1.85]]}, {"site": "S2", "mean": -1.79, "tensor": [[-1.27, 0.75, 0.22], [0.75, -2.79, -0.25], [0.17, 0.03, -1.3]]}, {"site": "S3", "mean": -1.63, "tensor": [[-1.3, 0.07, 0.09], [0.02, -2.12, -0.09], [0.06, -0.11, -1.48]]}, {"site": "S4", "mean": -1.73, "tensor": [[-1.36, -0.09, 0.19], [-0.1, -1.93, 0.07], [0.13, 0.13, -1.89]]}, {"site": "S5", "mean": -1.29, "tensor": [[-1.24, 0.22, -0.05], [0.14, -1.11, -0.03], [0.06, -0.39, -1.51]]}, {"site": "S6", "mean": -0.62, "tensor": [[-0.43, -0.23, 0.56], [0.04, -0.28, -0.79], [0.23, -0.11, -1.15]]}], "infrared_active_frequencies_cm-1": [54, 64, 69, 91, 92, 105, 113, 117, 124, 138, 140, 168, 190, 210, 219, 265, 282, 325, 395, 433, 464, 480, 498, 797, 829, 901, 951], "permittivity_that_each_adds": [0.63, 0.11, 0.27, 0.14, 0.19, 0.31, 0.22, 0.81, 0.6, 0.13, 0.36, 0.03, 0.08, 0.02, 0.06, 0.12, 0.02, 0.0, 0.0, 0.0, 0.0, 0.01, 0.01, 0.09, 0.02, 0.01, 0.1], "other_optical_frequencies_cm-1": [], "highest_polar_longitudinal_frequency_cm-1": 980}, "ground_state": {"method": "r²SCAN+rVV10", "program": "dft", "energy_above_hull_meV_per_atom": 55, "magnetic_order": "none"}, "notes_on_the_results": {"notes": ["Of the 4.36 that the ions add to the mean permittivity, 0.81 comes from the vibration at 117 cm⁻¹ (kinetic energy 66% S and 29% Ba), 0.63 from that at 54 cm⁻¹ (62% Ba and 37% S) and 0.60 from that at 124 cm⁻¹ (53% S and 42% Ba). The polar vibrations' mean frequency, weighted by what each adds and taken over inverse squares, is 92 cm⁻¹.", "The lowest optical vibration's kinetic energy is 62% Ba and 37% S, and the highest one's 86% B and 14% S."]}, "run_times": {"this_property": ["r²SCAN+rVV10 finite-difference Γ-point phonons with their ground state (10 atoms, 72 k-points): 9 s on one H100 GPU.", "r²SCAN DFPT permittivity and Born charges with their ground state (10 atoms, 72 k-points, further k-points of its own for the field's response): 17 s on 16 vCPUs (AMD EPYC).", "Together these used 4.5 vCPU-minutes and 9 s of an H100."]}}